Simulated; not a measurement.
{"formula": "Mn4Co3", "space_group": "R-3", "property": "magnetic ground state among collinear orders", "method": {"name": "r²SCAN", "program": "dft", "known_error": "On metals of V to Ni other than oxides and halides in our tests, it told rightly whether a magnet has a net moment or is an antiferromagnet in 82 of 96, made strong magnets' net moments 14% too large on average, and gave moments to 13 of 22 that have no magnetic order. Its competing phases and elements may have used one too. Put on one zero, their energies agreed within 0.13 meV per atom in nine of ten, but about one magnetic run in fifty ended in another state."}, "notes": ["The moments are spins alone, and a site's is that within a sphere whose radius is about 0.4 of its atom's shortest bond.", "A label such as Mn1 counts that element's sites, in the structure's order.", "The polarisation is averaged over about 0.1 eV.", "Moments that are too large can reverse the polarisation's sign, as they do in iron.", "r²SCAN puts the magnetic metals Cr, Fe and Co too low in energy beside many of their compounds, so one that has been made can seem unstable, most of all where that element is among its competing phases.", "In our tests r²SCAN made most magnetic metals' net moments too large, a few by over half. A weak moment can be several times too large, and even a large one may not be real.", "r²SCAN's large moments on Mn made several metals' volumes over 5% too large in our tests."], "caution": "Some of these results are doubtful; see the notes after them.", "values": {"magnetic_order": "ferrimagnetic", "kind_of_order_is_decided_in_this_method": true, "net_moment_μB_per_formula_unit": 13.08, "magnetisation_T": 1.83, "site_moments_μB": {"Mn1": -3.44, "Mn2": 3.15, "Mn3": 3.17, "Co": 1.38}, "spin_polarisation_at_fermi_level_percent": 85, "list_of_orders": [{"order": "the ground state's order (spins opposed in none of the Co–Mn3 pairs at 2.45 Å, none of the Co–Mn2 pairs at 2.47 Å and all of the Mn1–Mn2 pairs at 2.50 Å)", "energy_meV_per_magnetic_atom": -114}, {"order": "spins opposed in none of the Co–Mn3 pairs at 2.45 Å, all of the Co–Mn2 pairs at 2.47 Å and none of the Mn1–Mn2 pairs at 2.50 Å", "energy_meV_per_magnetic_atom": -51}, {"order": "parallel spins", "energy_meV_per_magnetic_atom": 0}, {"order": "spins opposed in all of the Co–Mn3 pairs at 2.45 Å, half of the Co–Mn2 pairs at 2.47 Å and none of the Mn1–Mn2 pairs at 2.50 Å", "energy_meV_per_magnetic_atom": 172}]}, "structure": {"cell": {"a": 10.756, "c": 4.986}, "sites": [["Mn", "3a", 0, 0, 0], ["Mn", "3b", 0, 0, 0.5], ["Mn", "18f", 0.0493, 0.2446, 0.1713], ["Co", "18f", 0.0484, 0.2365, 0.6704]], "relaxed_in": "r²SCAN", "starting_structure": "a calculated one from the Alexandria database"}, "ground_state": {"method": "r²SCAN", "program": "dft", "energy_above_hull_meV_per_atom": 49}, "notes_on_the_results": {"notes": ["By their coarse meshes of k-points, the list's energies can be several meV off.", "Spins are parallel out to 2.45 Å, and opposed in all of the Mn1–Mn2 pairs at 2.49 Å and in all of the Mn1–Mn3 pairs at 2.56 Å.", "This is the lowest state found from 63 collinear starts. The list's distances and energies, per Mn or Co atom, are from rougher runs with fewer k-points, on the structure relaxed from parallel spins. With the two compared states relaxed and with the full k-points, this state lies 116 meV per Mn or Co atom below parallel spins. The list leaves out further states, from +8.0 up.", "It isn't a half-metal: the minority spin has a gap of 0.40 eV, but the Fermi level lies 0.21 eV below it."]}}